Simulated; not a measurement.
{"step": "Si3H8* → SiH3SiH2* + SiH3*", "covered_by": "CH2CHCH2*, 7 in the cell, or 6.3 a nm²", "face": "CoSi₂(111)", "about": "Part of a network of reactions for the thermal atomic layer deposition of CoSi2 on itself. The slab was cut from the crystal at rev-vdW-DF2's lattice (a = 5.349 Å), and is 10.7 Å thick, with its lowest 50% of atoms held and Si outermost. In rev-vdW-DF2 it had the lowest surface energy of 18 endings of 9 low-index faces that aren't polar, each in its smallest cell, at chemical potentials midway between those of the film's equilibria with its two neighbouring solids. In rev-vdW-DF2's tests of this slab with Cl, CO and an adatom, a finer k-mesh than the energies' moved an energy of adsorption by up to 0.02 eV (1.6%), a wider cell (where the site was the same) by 0.01 eV (1.2%), and more held layers by 0.09 eV (7.5%), where the percentages are of those energies' mean size.", "method": "Plane-wave PAW DFT in our DFT code. rev-vdW-DF2 made the structures and vibrations, from starts that learned potentials proposed, and r²SCAN+rVV10, optB88-vdW and RPBE are single points on those structures. optB88-vdW is close kin to rev-vdW-DF2, so their agreement shows little. RPBE has no dispersion, so it binds large fragments too weakly, to the slab and to each other. A star marks what is adsorbed. Energies are electronic, with no zero-point energy unless they say so. PET-MAD ran with D3 dispersion. The slab is Co36Si72, with its lowest 54 atoms held, in a cell of 1.12 nm² by 32.5 Å, with a dipole correction. Its k-mesh is 2×2 shifted for structures and 3×3 shifted for energies, which are extrapolated from a Gaussian smearing of 0.2 eV. Each energy had a search for lower electronic states. rev-vdW-DF2's also tested for a magnet, and the other methods have spin only where it found one. In a bond or a structure the slab's atoms are marked (s) and the layer's (l), and z is from the slab's highest atom under the layer alone. Atoms count as bonded within 1.22 times the sum of their covalent radii plus 0.1 Å, and hollows of different stacking aren't told apart. Wavenumbers are with the slab held still, so by the reduced mass the stretch of a bond to one of its atoms is too low, by up to about half where that atom is much the lighter. The layer is held still too, so the stretch of a heavy atom's bond to one of its light atoms can be several times too low. The layer's copies are spectators, and whatever the equation names is added to them. Every structure has that same count, which stay whole on the slab but are arranged anew, and its energy is taken against the layer alone, as its own search arranged it, which needn't be the lowest way. What is added can squeeze the spectators into the rest of a small cell, which can cost more than on a wide face at this coverage. Only a metal atom that is added, bare or in a complex, may bond to spectators, and not if one of its ligands is their like. Any other bond to one counts as another species, and so as another step. Whether such a layer would form, or last at a process's temperature, isn't tested here. Each reactant and product is at its lowest found, in a cell of its own with the whole layer. But Si3H8* was sought by landing the free molecule, so a lower form may lie behind a barrier. A path may pass through such a form, and the values still count from the given one.", "the_layer_alone_in_rev-vdW-DF2": {"copies_by_their_bonds": {"C to 1 Si": 5, "C to 1 Co; C to 1 Si (×2)": 2}, "it_rebuilds_the_face": "It moves atoms of the slab by up to about 0.9 Å."}, "search": "The learned potential PET-MAD began 36 scans and 80 guesses with the bonds half made, tried tops in 64 further arrangements of the spectators, and refined the lowest. DFT tried 1 of its lowest paths, and a lower one may exist. Moves between sites, of the spectators too, are taken to be faster than the step.", "known_errors": ["Against 15 barriers of small molecules on Ru, Rh, Ir and NiAl, derived from measurements (three are those of functionals that match molecular beams, one of them RPBE), the mean absolute error was 0.41 eV (46% of the mean size) in rev-vdW-DF2, 0.50 (55%) in r²SCAN+rVV10, 0.35 (39%) in optB88-vdW and 0.16 (18%) in RPBE. On average rev-vdW-DF2 put the 7 from the gas 0.56 eV (77%) too low, the 5 splittings on the surface 0.29 eV (31%) too low and the 3 recombinations 0.28 eV (22%) too high. In rev-vdW-DF2, 29 differences between them of over 0.2 eV (0.87 on average) were 58% off, and 86% had the right sign. So rev-vdW-DF2 missed our pass mark (0.2 eV and 25%, with differences under 50% off and 85% right in sign). RPBE met it. Trends between faces are barely tested. No measured case had a halogen, a precursor or a large ligand, or was on Mo or a silicide.", "That check is of clean faces. Among spectators only two values were checked, water's binding among O on Ru and CO's barrier to burning among O on Rh (with 0.44 of a layer, against the measured 0.5), and the mean absolute error was 0.18 eV (20% of the mean size) in rev-vdW-DF2, 0.33 (37%) in r²SCAN+rVV10, 0.18 (21%) in optB88-vdW and 0.27 (30%) in RPBE. These are too few for a pass.", "A lower arrangement may exist. A fragment that is no step's reactant has seldom had such a start.", "Of 161 random states and tops on covered faces, a search twice as long from another seed found one lower by over 0.1 eV for 29 (18%), by 1.12 eV at most, and only a higher one for 25. It found one for 1 of the 2 that had none.", "In 14 random cases with no spin in the narrower cells, VASP's r²SCAN+rVV10 gave the saddles' heights over their two ends within 0.008 eV of this program's on average (1.0% of their mean size), and 0.04 eV at worst."], "outcome": "On the lowest proposed path DFT found no saddle, and its products relaxed straight back to the reactants. The path may rise further, so the barrier is a lower bound for it. The top is no stationary point: DFT relaxed it with its reacting coordinates held where PET-MAD's path was highest, and with springs on any other bond within the adsorbate that was about to part.", "top_above_the_reactants_eV": {"covered": {"rev-vdW-DF2": 2.87, "r²SCAN+rVV10": 2.91, "optB88-vdW": 2.84, "RPBE": 2.85, "range": "0.07 eV, 2% of their mean size (0.07 eV without RPBE)"}, "clean": {"rev-vdW-DF2": 0.76, "r²SCAN+rVV10": 0.73, "optB88-vdW": 0.88, "RPBE": 0.97}}, "top_above_the_free_molecule_eV": {"covered": {"rev-vdW-DF2": 2.42, "r²SCAN+rVV10": 2.47, "optB88-vdW": 2.2, "RPBE": 3.08, "range": "0.88 eV, 35% of their mean size (0.27 eV without RPBE)", "signs": "agree"}, "clean": {"rev-vdW-DF2": 0.24, "r²SCAN+rVV10": 0.24, "optB88-vdW": 0.26, "RPBE": 1.26}}, "top_above_the_products_eV": {"covered": {"rev-vdW-DF2": 1.48, "r²SCAN+rVV10": 1.5, "optB88-vdW": 1.6, "RPBE": 0.5, "range": "1.10 eV, 87% of their mean size (0.12 eV without RPBE)"}, "clean": {"rev-vdW-DF2": 2.59, "r²SCAN+rVV10": 3.16, "optB88-vdW": 2.3, "RPBE": 2.45}}, "reaction_energy_eV": {"covered": {"rev-vdW-DF2": 1.39, "r²SCAN+rVV10": 1.41, "optB88-vdW": 1.24, "RPBE": 2.35, "range": "1.11 eV, 69% of their mean size (0.17 eV without RPBE)", "signs": "agree"}, "clean": {"rev-vdW-DF2": -1.83, "r²SCAN+rVV10": -2.43, "optB88-vdW": -1.42, "RPBE": -1.48}}, "rates": {"about": "By transition-state theory, at kT/h over the highest in free energy of the top and the two sides, with no tunnelling, diffusion or count of equivalent paths. Where two fragments meet, a constant is per site, and is to be multiplied by both coverages. The adsorbate's atoms vibrate harmonically on a rigid slab, with imaginary modes and those under 50 cm⁻¹ raised to that, which understates the entropy of what is loosely bound. They leave out the layer's own vibrations and the entropy of its arrangements.", "°C": [200, 300, 400], "forward": {"rev-vdW-DF2_zero_point_change_to_the_top_eV": -0.1, "rev-vdW-DF2_prefactor_over_the_top_at_300_°C_per_s": "5.3e+13", "log10_rate_constant_per_s": {"rev-vdW-DF2": [-15.9, -10.6, -6.9], "r²SCAN+rVV10": [-16.3, -10.9, -7.2], "optB88-vdW": [-15.6, -10.3, -6.7], "RPBE": [-15.8, -11.3, -8.1], "range": [0.7, 1.0, 1.4], "range_without_RPBE": [0.7, 0.6, 0.5]}}, "backward": {"rev-vdW-DF2_zero_point_change_to_the_top_eV": -0.18, "rev-vdW-DF2_prefactor_over_the_top_at_300_°C_per_s": "4.9e+16", "log10_rate_constant_per_s": {"rev-vdW-DF2": [2.6, 5.3, 7.1], "r²SCAN+rVV10": [2.4, 5.1, 7.0], "optB88-vdW": [1.4, 4.3, 6.3], "RPBE": [13.0, 13.1, 13.1], "range": [11.6, 8.8, 6.8], "range_without_RPBE": [1.2, 1.0, 0.8]}}, "from_the_gas": {"about": "Of an ideal gas that is trapped at every collision, and then either leaves or takes this step, on 15 sites a nm². It assumes a free way to where the path begins, which may be a ready hole in the layer, so the real chance may be orders of magnitude lower.", "collisions_per_site_and_s_at_10_Pa": [8400.0, 7600.0, 7000.0], "log10_chance_per_collision_if_the_way_in_is_free": {"rev-vdW-DF2": [-27.8, -23.1, -19.8], "r²SCAN+rVV10": [-28.3, -23.6, -20.2], "optB88-vdW": [-25.5, -21.2, -18.2], "RPBE": [-35.0, -29.8, -26.2], "range": [9.5, 8.6, 8.0], "range_without_RPBE": [2.8, 2.4, 2.0]}}}, "in_rev-vdW-DF2": {"apart": {"Si3H8*": "it lies clear of the slab", "SiH3SiH2*": "Si to 1 Si", "SiH3*": "Si to 1 Si"}, "along_the_path": {"before": {"eV_against_the_top_on_the_structures_mesh": -2.84, "parting_Si1–Si5_Å": 2.35, "bonded": "it lies clear of the slab"}, "top": {"eV_against_the_top_on_the_structures_mesh": 0.0, "parting_Si1–Si5_Å": 4.22, "bonded": "it lies clear of the slab"}}, "at_the_top": {"bonds_to_the_slab_Å": "none, and the nearest contact is 4.78 Å", "own_bonds_Å": {"Si1–H2": 1.49, "Si1–H3": 1.49, "Si1–H4": 1.49, "Si5–H6": 1.49, "Si5–H7": 1.5, "Si5–Si8": 2.33, "Si8–H9": 1.49, "Si8–H10": 1.49, "Si8–H11": 1.5}, "bader_charge_e": 0.03, "bader_charges_e": {"Si1": 1.93, "Si5": 1.18, "Si8": 2.04}, "work_function_eV": {"the_layer_alone": 4.17, "with_it": 4.24}, "moment_of_the_cell_μB": 0.0, "wavenumbers_cm-1": "142i 27 41 43 53 57 70 76 94 138 184 215 251 383 406 426 512 611 675 834 900 900 907 911 916 2115 2125 2129 2152 2161 2168 2172 2187", "to_the_nearest_spectators_Å": ["H4–H(l) 2.39", "H6–H(l) 2.44", "Si8–H(l) 2.91"], "structure_Å": "Si1 0.00 0.00 5.41; H2 -0.98 -0.92 4.76; H3 0.35 -0.46 6.78; H4 1.22 0.19 4.57; Si5 -1.66 3.85 5.85; H6 -1.71 4.58 4.55; H7 -3.01 3.87 6.51; Si8 0.16 4.26 7.24; H9 0.00 3.39 8.45; H10 1.40 3.87 6.51; H11 0.30 5.68 7.70; H(l) 1.47 -0.19 2.23; H(l) -1.40 5.40 2.27; H(l) 0.58 6.07 5.01"}}, "notes": ["The two faces' tops are bound in unlike ways, so their difference includes a change of path.", "In RPBE the reactant lies above the free molecule at this structure, so barriers and rates from that state mean little there."], "notes_on_the_results": {"doubts": ["Si3H8*, with the layer, moves an atom of the slab by about 0.92 Å, so it doesn't simply lie on the face as that was cut.", "SiH3SiH2*, with the layer, moves an atom of the slab by about 0.97 Å, so it doesn't simply lie on the face as that was cut.", "SiH3SiH2* on the clean face is 0.34 eV higher in rev-vdW-DF2 in the lowest pose found with no bond past the usual limit.", "SiH3*, with the layer, moves an atom of the slab by about 0.93 Å, so it doesn't simply lie on the face as that was cut.", "The top, with the layer, moves an atom of the slab by about 0.92 Å, so it doesn't simply lie on the face as that was cut."]}, "run_times": ["a search for a fragment's layers with the learned potential PET-MAD (196 atoms): 9,457 s on 16 vCPUs (AMD EPYC).", "anneals by molecular dynamics, and relaxations with a learned potential, and not DFT (164 atoms): 122 s on one shared H100.", "relaxations with a learned potential, and not DFT (164 atoms): 2 s on one shared H100.", "rev-vdW-DF2 relaxation of a slab in our DFT code, 5 runs (164 atoms): 166 to 240 s each on 16 vCPUs (AMD EPYC, Intel Xeon).", "rev-vdW-DF2 single point on a slab in our DFT code, with a search for lower electronic states, 4 runs (164 to 175 atoms): 71 to 981 s each on 16 vCPUs (AMD EPYC, Intel Xeon).", "a search for a fragment's poses with the learned potential PET-MAD (119 atoms): 894 s on 16 vCPUs (AMD EPYC).", "a search for a step's saddles with the learned potential PET-MAD, 2 runs (119 to 175 atoms): 3,535 to 8,435 s each on 16 vCPUs (AMD EPYC).", "a search for a fragment's poses among spectators with the learned potential PET-MAD (175 atoms): 2,238 s on 16 vCPUs (AMD EPYC).", "rev-vdW-DF2 search for a saddle and its ends in our DFT code, with the learned potential PET-MAD choosing the steps, 2 runs (175 atoms): 905 to 2,023 s each on 16 vCPUs (AMD EPYC, Intel Xeon).", "r²SCAN+rVV10 single point on a slab in our DFT code, with a search for lower electronic states (164 atoms): 331 s on 16 vCPUs (AMD EPYC).", "optB88-vdW single point on a slab in our DFT code, with a search for lower electronic states (164 atoms): 139 s on 16 vCPUs (AMD EPYC).", "RPBE single point on a slab in our DFT code, with a search for lower electronic states (164 atoms): 313 s on 16 vCPUs (Intel Xeon).", "r²SCAN+rVV10 single point on a slab in our DFT code, with a search for lower electronic states, 2 runs (175 atoms): 453 to 551 s each on 32 vCPUs (Intel Xeon).", "optB88-vdW single point on a slab in our DFT code, with a search for lower electronic states, 2 runs (175 atoms): 247 to 501 s each on 32 vCPUs (AMD EPYC, Intel Xeon).", "RPBE single point on a slab in our DFT code, with a search for lower electronic states, 2 runs (175 atoms): 213 to 324 s each on 32 vCPUs (AMD EPYC, Intel Xeon).", "rev-vdW-DF2 force constants of an adsorbate by finite differences in our DFT code, 4 runs (175 atoms): 816 to 1,963 s each on 16 vCPUs (AMD EPYC, Intel Xeon).", "rev-vdW-DF2 single point on a slab in our DFT code, with a search for lower electronic states (175 atoms): 428 s on 32 vCPUs (AMD EPYC)."]}